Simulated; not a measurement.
{"formula": "Sr6TiO8", "space_group": "Fm-3m", "property": "point defect", "of": {"defect": "Ti on Sr's site"}, "method": {"name": "HSE06 supercell at one k-point, with the atoms held where r²SCAN left them after a search in PBEsol, and corrected for its size", "program": "VASP 6.6.1, with our DFT code for the band gap and the permittivities, and pydefect 0.10.1 for the correction"}, "notes": ["Each charge's spin was chosen at a k-point that splits degenerate levels, and in PBEsol unless another came close there, so a higher one may be the true one. Only the nearest neighbours are listed, so longer bonds may be left out.", "The remaining notes are on the crystal's structure and ground state.", "In a wide-gap oxide of Ti, V, Nb, Ta, Mo or W, the gap in r²SCAN is typically 0 to 15% below the measured edge of absorption, by our tests."], "caution": "Some of these results are doubtful; see the notes after them.", "structure": {"cell": {"a": 10.024}, "sites": [["Sr", "24d", 0, 0.25, 0.25], ["Ti", "4a", 0, 0, 0], ["O", "8c", 0.25, 0.25, 0.25], ["O", "24e", 0.203, 0, 0]], "relaxed_in": "r²SCAN", "starting_structure": "a guess, made by putting other elements into a structure that a learned potential had relaxed, and scaling its cell"}, "values": {"host_band_gap_eV": 4.75, "stable_charges": [2, 1, 0], "further_charges_may_be_stable": true, "transition_levels": [{"charges": "+2/+1", "above_valence_band_eV": 3.65, "below_conduction_band_eV": 1.1}, {"charges": "+1/0", "above_valence_band_eV": 3.85, "below_conduction_band_eV": 0.9}]}, "ground_state": {"method": "r²SCAN", "program": "our DFT code", "energy_above_hull_meV_per_atom": 74, "magnetic_order": "none"}, "notes_on_the_results": {"notes": ["Charges from +2 to 0 were calculated, in a supercell of 60 atoms whose images lie 10.0 Å apart. There, at one mean-value k-point, away from Γ, VASP relaxed 14 defect structures with PBEsol, and then, with r²SCAN, the best at each charge that the defect held. A relaxation stops, often at its first step in the second functional, once it is predicted to gain under 4 meV more in the first or 8 meV in the second, and that gain is counted. One that runs out of steps may have up to 50 meV left. The size correction (after Kumagai and Oba) uses a static permittivity of 21.", "VASP then ran HSE06 on three of the defect's structures and on the perfect cell, with the atoms held. Those are the states that were stable in r²SCAN or might become so, with any other spin that lay lowest in PBEsol but that neither of the two could hold, and the hybrid hasn't tested any other charge. The valence-band top is the perfect cell's highest level, moved by r²SCAN's step from its k-point to the true top, and the gap of 4.7 eV is HSE06's by our DFT code.", "As the Fermi level rises through the gap, the defect's charge goes from +2 to +1, then 0. (+2/+1) lies 3.65 eV above the valence-band top and 1.10 eV below the conduction-band bottom. (+1/0) lies 3.85 eV above the valence-band top and 0.90 eV below the conduction-band bottom. No negative state was found to be stable in the gap.", "Counting from the valence-band top, the study from r²SCAN's energies, in the same gap, has (+2/+1) at 3.77 eV; (+1/0) at 4.20 eV.", "At a charge of +2, it has 4 O at 1.81 to 1.96 Å, where Sr had 6 O at 2.51 to 2.55 Å (of which 2 O are now 3.15 Å away), and lies 0.6 Å off the site, and 4 O atoms have moved 0.6 to 0.7 Å off their sites. At a charge of +1, with one unpaired electron and 93% of the atoms' spin on one Ti, it has 4 O at 1.91 to 2.13 Å, where Sr had 6 O at 2.51 to 2.55 Å (of which 2 O are now 3.10 Å away), and lies 0.5 Å off the site. At a charge of 0, with two unpaired electrons and 93% of the atoms' spin on two Ti, it has 4 O at 1.90 to 2.11 Å, where Sr had 6 O at 2.51 to 2.55 Å (of which 2 O are now 2.74 to 3.15 Å away), and lies 0.4 Å off the site, and one O atom has moved 0.9 Å towards the defect's site.", "Where Ti has a partly filled d or f shell, its levels are less sure, since its structures and spins come from semilocal functionals, and a hybrid too can misplace such a shell. No run was made at a negative charge, since the search stops where PBEsol shows no level of the defect's own for more electrons, so such a state isn't ruled out.", "The charge +1 is stable by only 0.10 eV, which is within this method's error, so it may not be stable at all. In such a compound of Ti, HSE06's gap may be too wide as well as too narrow, and the levels' depths err with it."], "on_the_method": {"known_error": "This sort of defect wasn't checked systematically, but donors' levels deeper than 0.1 eV were 0.3 eV from measured ones on average, and anion vacancies' 0.5 eV."}}, "run_times": {"this_property": ["Our DFT code, r²SCAN single point (15 atoms, 4×4×4 k-mesh): 6 s on 4 vCPUs (AMD EPYC).", "Our DFT code, HSE06 single point with band energies (15 atoms, 3×3×3 k-mesh, bands at 1 k-point): 20 s on 16 vCPUs (AMD EPYC).", "Our DFT code, r²SCAN single point with band energies (15 atoms, 4×4×4 k-mesh, bands at 4 k-points): 7 s on 4 vCPUs (AMD EPYC).", "Our DFT code, r²SCAN DFPT Γ-point phonons, permittivity and Born charges with their ground state (15 atoms, 4×4×4 k-mesh, further k-points of its own for the field's response): 46 s on 16 vCPUs (AMD EPYC).", "pydefect, finite-size charge corrections, 11 runs: 2 to 3 s each on 4 vCPUs (AMD EPYC), summing to 27 s.", "Its runs, timed or not, include those on the perfect crystal, and the semilocal search for the defect's structures."]}}